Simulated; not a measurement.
{"material": "amorphous SiO₂/largely crystalline HfO₂ with an oxide layer of 75% Li and 25% Pb", "family": "dipole layers between amorphous silica and largely crystalline hafnia", "design": {"dopant": "Li", "codopant": "Pb", "share": 25}, "added_cations_1e14_per_cm2": {"Li": 5.44, "Pb": 1.81}, "method": "Learned potentials made this structure. NEP89 quenched the two films, and PET-MAD relaxed them, and then, with every mass set to 25 u, melted the middle of the stack at 5000 K, held it at 3200 K for 4.5 ps, cooled it to 1400 K in 9 ps and then to 100 K, and relaxed it. r²SCAN at 500 eV (PAW, Γ point, dipole correction) then relaxed it for up to 12 steps, towards 0.12 eV/Å. Atoms tagged 0 stayed where the potentials put them, and those tagged 2 moved as one body. The undoped stacks' and crystalline oxides' values were calculated beforehand in the DFT code, with the same PAW files. A threshold shift is the vacuum step of a blank, which is the same stack with a layer of HfO₂, less this stack's.", "check_against_measurements": "This method missed its check: for six elements, differences between mean shifts were 0.32 V off, where 0.25 was allowed and predicting no change gives 0.44. That supports a large change's direction, and not its size. The other quantities are unchecked. No measured shift was compared for Li. No measured shift was compared for Pb.", "limits": "There is no silicon channel, gate metal or fixed charge, and the layer was put at the interface by hand. The potentials have no explicit long-range electrostatics. PET-MAD's energies favour large dipoles more than r²SCAN's do, so it probably exaggerates differences between layers. The slab's free faces can set its gap. The melt's height is fixed by an assumed volume for each oxide, which the added thickness mostly repeats.", "note": "This is one small glass. Its step scatters from glass to glass by 0.6 to 1.2 V, depending on the layer, so only the mean of many is a prediction. A state's shares are as the DFT code divides it among the atoms, and another division would give other shares.", "zero_of_the_shifts": "The blank only adds HfO₂ to HfO₂, which should shift nothing, yet its vacuum step lies 0.26 ± 0.05 V from that of the stack with no layer, for an unknown cause. So the zero of these shifts is unsure by about that much, and those from the blank were mostly more negative than the measured ones.", "threshold_shift_of_all_cells_V": {"mean": -0.996, "standard_error": 0.079, "cells": 126, "mean_from_the_stack_with_no_layer": -0.726}, "r2SCAN": {"vacuum_step_hafnia_less_silica_eV": -0.656, "slab_gap_eV": 3.474, "highest_filled_state_shares": {"Si": 0.04, "O": 0.94, "Hf": 0.0, "Pb": 0.0, "Li": 0.01}, "lowest_empty_state_shares": {"Si": 0.47, "O": 0.49, "Hf": 0.0, "Pb": 0.0, "Li": 0.04}, "threshold_shift_V": -1.197, "largest_force_left_eV_per_angstrom": 0.108, "dopants": {"Li": {"effective_coordination_number": 2.9, "oxygen_bond_angstrom": 1.899, "share_of_its_oxygens_on_Si": 0.64, "share_of_its_oxygens_on_Hf": 0.43}, "Pb": {"effective_coordination_number": 3.07, "oxygen_bond_angstrom": 2.292, "share_of_its_oxygens_on_Si": 0.43, "share_of_its_oxygens_on_Hf": 0.71}}, "Si_O_Si_bridges": 42, "oxygens_on_one_Si": 11, "O_O_bonds": 0}, "structure_from_the_learned_potentials": {"cell_angstrom": [10.5, 10.5, 28.0], "elements": "Si Si Si O O O O O Si O O O O O O O O O Si O Si O O O Si O O O O O Si O Si O O Si Si O Si Si Si O O O Si O O O Si O O Si O Si Si O O O O O O O O Si O O O Si Si O Si Si Hf O O Hf Hf O Hf O O O O O O Hf O Hf O Hf Hf O O Hf Hf O O O O Hf O O Hf O O O O Hf Hf Hf O Hf O O O O O Hf O O O O O Hf O Hf Hf O Hf O O O Hf O Hf O O O O O Hf O O O O O Pb Li Li Pb Li Li O O Li O Li", "tags": "1010001100100101101101001010101101011000111101100110110100011001010110001221222122211212222212121222111211211122111121211121212211112222212111211111111111111", "positions_angstrom": [[5.143, 9.446, 10.663], [5.356, 6.507, 5.87], [5.47, 1.694, 9.226], [4.18, 5.397, 5.709], [1.628, 4.806, 5.637], [1.114, 8.47, 7.804], [4.831, 2.594, 10.455], [4.78, 3.604, 13.015], [8.049, 5.33, 6.082], [6.78, 2.412, 8.535], [0.06, 1.995, 12.368], [6.089, 2.103, 6.018], [2.906, 4.525, 7.933], [2.809, 2.194, 12.283], [0.042, 10.028, 6.005], [8.419, 3.502, 11.816], [6.095, 2.796, 15.175], [6.75, 5.894, 5.276], [2.807, 5.6, 9.076], [6.185, 9.342, 11.932], [1.043, 8.726, 6.212], [5.448, 8.078, 9.803], [2.514, 9.02, 5.652], [9.442, 9.755, 8.338], [0.422, 2.181, 9.35], [4.476, 9.098, 7.556], [3.552, 9.408, 10.948], [7.927, 3.803, 6.59], [1.616, 10.36, 12.432], [8.487, 1.21, 6.787], [8.652, 5.072, 11.303], [1.507, 1.303, 10.236], [0.017, 8.71, 8.962], [7.364, 5.849, 11.802], [3.513, 2.834, 5.996], [1.477, 1.356, 11.839], [9.087, 2.056, 11.576], [0.571, 7.324, 5.551], [4.574, 1.642, 6.369], [4.758, 7.742, 8.39], [4.407, 2.352, 12.034], [9.445, 1.812, 10.024], [5.715, 0.231, 9.876], [5.301, 1.12, 12.583], [0.358, 5.767, 5.99], [0.794, 3.695, 9.458], [0.892, 9.141, 10.238], [5.62, 6.753, 7.452], [9.351, 6.058, 8.516], [1.888, 7.737, 12.221], [8.798, 5.056, 9.651], [4.083, 9.208, 5.975], [2.706, 5.431, 10.599], [4.786, 6.758, 14.581], [9.804, 0.37, 7.209], [9.706, 7.39, 9.338], [4.896, 7.964, 5.251], [0.142, 5.61, 7.611], [4.504, 1.344, 7.974], [7.972, 0.956, 12.044], [4.974, 5.169, 15.019], [0.369, 1.413, 7.914], [4.37, 0.25, 5.551], [4.744, 3.598, 14.715], [9.456, 5.36, 5.255], [4.861, 6.742, 12.965], [3.315, 7.041, 8.556], [1.98, 9.119, 11.449], [6.674, 0.252, 12.711], [8.207, 6.273, 7.402], [3.06, 4.377, 6.31], [7.349, 2.369, 6.998], [7.715, 8.673, 15.037], [9.943, 5.193, 22.693], [6.446, 8.0, 22.748], [8.218, 10.191, 18.551], [1.196, 9.151, 22.317], [9.945, 10.443, 22.694], [8.193, 3.901, 22.322], [7.712, 3.667, 17.331], [1.195, 7.681, 20.927], [1.193, 5.157, 20.735], [2.943, 5.194, 22.689], [1.338, 3.54, 17.047], [9.801, 3.075, 15.446], [2.945, 1.318, 21.219], [8.557, 8.929, 16.806], [8.196, 9.15, 22.322], [6.441, 2.751, 22.749], [6.444, 1.314, 21.224], [1.194, 3.901, 22.317], [8.192, 2.43, 20.935], [6.49, 5.971, 19.071], [2.945, 6.567, 21.219], [8.305, 5.108, 18.578], [4.703, 10.407, 20.736], [6.417, 9.123, 18.405], [2.945, 8.004, 22.744], [4.7, 5.158, 20.737], [4.695, 3.901, 22.319], [2.956, 1.058, 19.078], [2.808, 6.351, 19.069], [1.228, 10.206, 18.534], [8.195, 7.68, 20.933], [6.125, 7.526, 15.172], [8.573, 6.23, 16.927], [8.194, 5.154, 20.739], [2.801, 7.476, 17.118], [10.03, 7.619, 17.479], [3.048, 2.412, 17.427], [4.697, 7.682, 20.931], [9.942, 1.315, 21.222], [3.405, 7.381, 15.183], [2.92, 3.831, 18.903], [9.942, 9.033, 18.918], [9.05, 7.884, 13.961], [8.194, 10.405, 20.739], [6.418, 2.103, 17.093], [6.444, 5.191, 22.696], [9.963, 1.03, 19.041], [8.237, 1.08, 17.056], [1.136, 6.264, 17.054], [1.193, 10.406, 20.735], [10.036, 2.34, 17.284], [9.948, 8.003, 22.745], [4.785, 10.24, 18.655], [4.698, 9.151, 22.32], [1.192, 2.43, 20.928], [1.206, 4.902, 18.596], [1.237, 1.102, 17.099], [6.479, 1.152, 19.055], [9.936, 3.804, 18.712], [6.446, 6.565, 21.223], [4.695, 2.432, 20.93], [9.944, 6.566, 21.221], [6.445, 10.441, 22.698], [2.946, 10.444, 22.688], [4.989, 3.453, 17.669], [2.942, 2.753, 22.743], [3.172, 9.074, 18.362], [4.576, 5.154, 18.661], [4.606, 6.587, 17.336], [9.945, 2.753, 22.746], [9.981, 6.339, 19.11], [3.384, 3.006, 15.358], [7.033, 10.323, 14.201], [0.411, 6.716, 13.608], [0.974, 4.665, 10.945], [6.289, 7.367, 17.594], [8.145, 4.439, 15.082], [1.252, 3.316, 15.159], [6.489, 7.389, 12.1], [1.115, 8.802, 16.981], [4.678, 0.926, 17.036], [5.783, 5.15, 12.393], [10.095, 5.521, 11.914], [3.327, 6.626, 11.959]]}, "structure_after_r2SCAN": {"cell_angstrom": [10.5, 10.5, 28.0], "elements": "Si Si Si O O O O O Si O O O O O O O O O Si O Si O O O Si O O O O O Si O Si O O Si Si O Si Si Si O O O Si O O O Si O O Si O Si Si O O O O O O O O Si O O O Si Si O Si Si Hf O O Hf Hf O Hf O O O O O O Hf O Hf O Hf Hf O O Hf Hf O O O O Hf O O Hf O O O O Hf Hf Hf O Hf O O O O O Hf O O O O O Hf O Hf Hf O Hf O O O Hf O Hf O O O O O Hf O O O O O Pb Li Li Pb Li Li O O Li O Li", "tags": "1010001100100101101101001010101101011000111101100110110100011001010110001221222122211212222212121222111211211122111121211121212211112222212111211111111111111", "positions_angstrom": [[5.208, 9.442, 10.646], [5.356, 6.507, 5.87], [5.485, 1.672, 9.212], [4.18, 5.397, 5.709], [1.628, 4.806, 5.637], [1.114, 8.47, 7.804], [4.839, 2.57, 10.42], [4.925, 3.64, 12.903], [8.049, 5.33, 6.082], [6.78, 2.412, 8.535], [0.116, 1.95, 12.352], [6.089, 2.103, 6.018], [2.906, 4.525, 7.933], [2.86, 2.215, 12.277], [0.042, 10.028, 6.005], [8.532, 3.516, 11.833], [6.411, 2.846, 15.004], [6.75, 5.894, 5.276], [2.857, 5.584, 9.093], [6.26, 9.376, 11.908], [1.043, 8.726, 6.212], [5.486, 8.067, 9.788], [2.514, 9.02, 5.652], [9.442, 9.755, 8.338], [0.473, 2.181, 9.345], [4.476, 9.098, 7.556], [3.609, 9.437, 10.889], [7.927, 3.803, 6.59], [1.703, 10.344, 12.408], [8.487, 1.21, 6.787], [8.799, 5.068, 11.294], [1.562, 1.298, 10.223], [0.017, 8.71, 8.962], [7.555, 5.896, 11.809], [3.513, 2.834, 5.996], [1.544, 1.341, 11.83], [9.15, 2.056, 11.569], [0.571, 7.324, 5.551], [4.574, 1.642, 6.369], [4.758, 7.742, 8.39], [4.458, 2.364, 12.006], [9.498, 1.824, 10.016], [5.776, 0.214, 9.835], [5.332, 1.122, 12.566], [0.358, 5.767, 5.99], [0.872, 3.69, 9.468], [0.91, 9.138, 10.232], [5.62, 6.753, 7.452], [9.351, 6.058, 8.516], [2.006, 7.716, 12.144], [8.86, 5.022, 9.639], [4.083, 9.208, 5.975], [2.876, 5.378, 10.617], [5.094, 6.814, 14.462], [9.804, 0.37, 7.209], [9.695, 7.395, 9.333], [4.896, 7.964, 5.251], [0.142, 5.61, 7.611], [4.504, 1.344, 7.974], [8.007, 0.984, 12.01], [5.306, 5.219, 14.862], [0.369, 1.413, 7.914], [4.37, 0.25, 5.551], [5.049, 3.649, 14.593], [9.456, 5.36, 5.255], [5.084, 6.812, 12.846], [3.315, 7.041, 8.556], [2.048, 9.118, 11.402], [6.721, 0.282, 12.7], [8.207, 6.273, 7.402], [3.06, 4.377, 6.31], [7.349, 2.369, 6.998], [7.992, 8.774, 14.929], [10.328, 5.215, 22.548], [6.832, 8.022, 22.604], [8.599, 10.252, 18.395], [1.582, 9.173, 22.173], [10.33, 10.465, 22.55], [8.579, 3.923, 22.178], [8.022, 3.75, 17.182], [1.58, 7.703, 20.782], [1.578, 5.179, 20.59], [3.329, 5.216, 22.544], [1.711, 3.578, 16.938], [10.175, 3.17, 15.327], [3.33, 1.34, 21.074], [8.964, 9.01, 16.634], [8.582, 9.172, 22.177], [6.827, 2.773, 22.605], [6.829, 1.336, 21.079], [1.579, 3.923, 22.172], [8.578, 2.452, 20.791], [6.863, 6.023, 18.926], [3.331, 6.59, 21.074], [8.672, 5.165, 18.425], [5.088, 10.429, 20.592], [6.8, 9.17, 18.208], [3.331, 8.026, 22.6], [5.085, 5.18, 20.592], [5.08, 3.923, 22.175], [3.336, 1.095, 18.941], [3.185, 6.393, 18.926], [1.614, 10.25, 18.395], [8.581, 7.702, 20.788], [6.458, 7.559, 15.027], [8.938, 6.301, 16.775], [8.579, 5.176, 20.594], [3.164, 7.516, 17.009], [10.402, 7.679, 17.345], [3.424, 2.455, 17.314], [5.082, 7.704, 20.786], [10.328, 1.337, 21.077], [3.733, 7.456, 15.077], [3.297, 3.881, 18.774], [10.306, 9.08, 18.786], [9.242, 8.095, 13.69], [8.579, 10.427, 20.595], [6.776, 2.148, 16.921], [6.829, 5.213, 22.551], [10.346, 1.076, 18.89], [8.614, 1.156, 16.902], [1.501, 6.307, 16.916], [1.578, 10.429, 20.59], [10.427, 2.381, 17.142], [10.333, 8.025, 22.6], [5.175, 10.285, 18.506], [5.084, 9.173, 22.175], [1.578, 2.452, 20.783], [1.572, 4.947, 18.46], [1.619, 1.137, 16.96], [6.86, 1.188, 18.896], [10.289, 3.856, 18.546], [6.831, 6.587, 21.078], [5.08, 2.454, 20.785], [10.329, 6.588, 21.076], [6.83, 10.463, 22.553], [3.331, 10.466, 22.543], [5.359, 3.484, 17.533], [3.328, 2.776, 22.598], [3.562, 9.122, 18.223], [4.957, 5.189, 18.517], [4.968, 6.603, 17.18], [10.33, 2.775, 22.602], [10.354, 6.385, 18.965], [3.706, 3.067, 15.26], [7.115, 10.392, 14.196], [0.507, 6.788, 13.535], [1.148, 4.589, 10.996], [6.648, 7.382, 17.449], [8.492, 4.508, 14.958], [1.638, 3.432, 15.069], [6.732, 7.46, 12.079], [1.491, 8.852, 16.863], [5.047, 0.97, 16.892], [5.948, 5.199, 12.303], [10.262, 5.494, 11.87], [3.491, 6.648, 11.948]]}, "run_times": ["melt and quench of 2 cells with the learned potential PET-MAD, 64 runs (157 atoms): 3,296 to 5,521 s each on 4 vCPUs (AMD EPYC, Intel Xeon).", "r²SCAN relaxation, 126 runs (157 atoms): 100 to 691 s each on 16 vCPUs (AMD EPYC, Intel Xeon).", "HSE06 single point, 4 runs (157 atoms): 333 to 671 s each on 16 vCPUs (AMD EPYC, Intel Xeon)."]}